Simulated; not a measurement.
{"formula": "Ti8O15", "space_group": "P-1", "property": "surface energy and band edges", "of": {"face": "(1 0 3)", "termination": "half a plane of O, with O at 0.18 Å beneath it as cut"}, "method": {"name": "r²SCAN+U (U = 1.4 eV on Ti) on a slab", "program": "dft"}, "notes": ["Those differ slightly, which adds to the error of any difference between the runs, and can by itself fail a check.", "The cut leaves half of one plane on each side, and a face that ends in a whole plane can have very different values.", "The cut breaks 15.0 Ti–O (1.83 to 2.24 Å) bonds per nm², for the two new faces together.", "With a U, the d or f electrons at a face may have several states, and no other was sought.", "The slab is bare and stoichiometric. A learned potential (PET-OMat) chose its cut and starting positions, from which r²SCAN+U relaxed it, with its middle held.", "The remaining notes are on the crystal's structure and ground state.", "r²SCAN+U can choose the wrong magnetic order, or give one to a crystal that really has none.", "A U can give moments to a compound with one d electron that really has none, as it does the metal SrVO₃, and VO₂, whose ions really pair."], "caution": "Some of these results are doubtful; see the notes after them.", "structure": {"cell": {"a": 5.562, "b": 7.135, "c": 13.422, "alpha": 100.69, "beta": 96.26, "gamma": 108.39}, "sites": [["Ti", "2i", 0.0088, 0.3121, 0.3084], ["Ti", "2i", 0.0313, 0.8199, 0.3134], ["Ti", "2i", 0.2697, 0.2775, 0.9519], ["Ti", "2i", 0.274, 0.7748, 0.9489], ["Ti", "2i", 0.327, 0.3924, 0.5628], ["Ti", "2i", 0.3278, 0.894, 0.5682], ["Ti", "2i", 0.3577, 0.5361, 0.1819], ["Ti", "2i", 0.3593, 0.0328, 0.1759], ["O", "2i", 0.0021, 0.6453, 0.8376], ["O", "2i", 0.0482, 0.2802, 0.4455], ["O", "2i", 0.068, 0.858, 0.0514], ["O", "2i", 0.085, 0.4452, 0.653], ["O", "2i", 0.1064, 0.0654, 0.2573], ["O", "2i", 0.2319, 0.1416, 0.611], ["O", "2i", 0.2663, 0.7671, 0.218], ["O", "2i", 0.2829, 0.326, 0.8216], ["O", "2i", 0.3001, 0.9299, 0.4219], ["O", "2i", 0.3073, 0.5495, 0.0258], ["O", "2i", 0.3506, 0.8553, 0.7173], ["O", "2i", 0.3788, 0.4815, 0.3124], ["O", "2i", 0.409, 0.2627, 0.1074], ["O", "2i", 0.4217, 0.0587, 0.9218], ["O", "2i", 0.4292, 0.6519, 0.524]], "relaxed_in": "r²SCAN+U (U = 1.4 eV on Ti)", "starting_structure": "a measured one from the Crystallography Open Database", "slab": {"atoms": 276, "thickness_A": 18.4, "surface_cell": {"a": 7.13, "b": 22.53, "gamma": 82.9}}}, "values": {"surface_energy_J_per_m2": null, "ionisation_energy_eV": null, "electron_affinity_eV": null}, "ground_state": {"method": "r²SCAN+U", "program": "dft", "energy_above_hull_meV_per_atom": 5, "magnetic_order": "antiferromagnetic", "kind_of_order_is_decided_in_this_method": false}, "notes_on_the_results": {"notes": ["The slab, or the cell that it's set against, may not have kept the crystal's state of spins and orbitals. So its figures are unreliable, and none is given as a value.", "The remaining notes are on the crystal's structure and ground state.", "Against the structure on which the magnetic orders were first compared, the lowest one's relaxation shifts atoms by up to 0.10 Å."], "on_the_method": {"known_error": "None applies, since it gives no value."}}, "run_times": {"this_property": ["The learned potential PET-OMat, first guess at the structure, which DFT may not use (46 atoms): 13 s on 4 vCPUs (AMD EPYC).", "The learned potential PET-OMat, screening and relaxations of candidate slabs, 5 runs: from 8 s (at most 96 atoms) to 8.9 min (at most 200 atoms, 7 faces) on 16 vCPUs (Intel Xeon), summing to 26 min.", "r²SCAN+U relaxation in a fixed cell, 6 runs (spin-polarised, cell with vacuum): from 2.7 min (46 atoms, 16 k-points, 8 steps) to 25 min (184 atoms, 4 k-points, 10 steps) on 16 vCPUs (AMD EPYC), summing to 72 min.", "r²SCAN+U relaxation in a fixed cell, 3 runs (276 atoms, 4 k-points, spin-polarised, cell with vacuum): from 14 min (8 steps) to 55 min (31 steps) on 32 vCPUs (AMD EPYC), summing to 84 min.", "r²SCAN+U single point, 6 runs (spin-polarised, cell with vacuum): from 6.8 min (184 atoms, 8 k-points) to 41 min (276 atoms, 8 k-points) on 32 vCPUs, summing to 2.1 h.", "r²SCAN+U single point, 9 runs (spin-polarised): from 29 s (46 atoms, 9 k-points, cell with vacuum) to 5.4 min (92 atoms, 24 k-points, cell with vacuum) on 16 vCPUs (AMD EPYC), summing to 21 min.", "r²SCAN+U single point with band energies, 3 runs (276 atoms, spin-polarised, cell with vacuum): from 46 min to 80 min (both of those: 8 k-points, bands at 11 k-points) on 32 vCPUs (Intel Xeon), summing to 3.1 h.", "r²SCAN+U single point with band energies, 4 runs (spin-polarised): from 29 s (46 atoms, 18 k-points, bands at 1 k-point) to 11 min (92 atoms, 24 k-points, bands at 29 k-points, cell with vacuum) on 16 vCPUs (AMD EPYC), summing to 21 min.", "r²SCAN+U relaxation in a fixed cell, with its SCF unconverged (184 atoms, 4 k-points, spin-polarised, cell with vacuum): 36 min on 32 vCPUs (Intel Xeon).", "r²SCAN+U relaxation in a fixed cell, out of memory (184 atoms, 4 k-points, spin-polarised, cell with vacuum): 25 s on 32 vCPUs (AMD EPYC).", "r²SCAN+U relaxation in a fixed cell (184 atoms, 4 k-points, spin-polarised, cell with vacuum, 16 steps): 5.6 h on 32 vCPUs (Intel Xeon).", "HSE06 single point with band energies (46 atoms, 18 k-points, bands at 5 k-points, spin-polarised): 2.8 min on 32 vCPUs (AMD EPYC).", "HSE06 single point, 2 runs (46 atoms, 9 k-points, spin-polarised, cell with vacuum): 32 to 49 min each on 16 vCPUs (AMD EPYC).", "Together these used 469 vCPU-hours.", "These runs were for 5 cuts of its faces together."]}}